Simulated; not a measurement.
{"formula": "Ti5Te", "space_group": "Cmmm", "property": "surface energy and work function", "of": {"face": "(0 1 0)", "terminations": ["TiTe, with 2 Ti at 2.27 Å beneath it as cut", "2 Ti, with 2 Ti at 2.02 Å beneath it as cut"]}, "method": {"name": "r²SCAN on a slab", "program": "dft", "known_error": "In our r²SCAN tests on four faces of Fe and Ni, work functions were 0.25 to 1.0 eV too low, and Fe's mean surface energy matched measurement; other magnets' are untested."}, "notes": ["The slab was started in the crystal's magnetic order, and no other was tried at the face.", "The surface stress is rough: in our test on one face of a metal, it went from 0.8 to 1.9 N/m with the mesh and the thickness.", "The moments are sizes, for each element's outermost atoms, however deep those lie. Each is within a sphere whose radius is about 0.4 of its atom's shortest bond, so a change in that bond at the face changes the value by that alone.", "The cut breaks 24.5 Ti–Te (3.02 to 3.06 Å) and 24.5 Ti–Ti (3.02 to 3.06 Å) bonds per nm², for the two new faces together.", "The slab's two sides differ, so its energy and stress are their means, and any pair of numbers is in the order of the terminations.", "The slab is bare and stoichiometric. A learned potential (PET-OMat) chose its cut and starting positions, from which r²SCAN relaxed it, with its middle held. A reconstruction may have been missed, and no other thickness was tried.", "The values leave out spin–orbit coupling.", "The remaining notes are on the crystal's structure and ground state.", "r²SCAN can give a metal moments that are too large, or that the real one lacks, and can choose the wrong order."], "values": {"mean_surface_energy_J_per_m2": 1.02, "work_function_eV": [2.93, 4.01], "mean_tensile_surface_stress_averaged_over_directions_N_per_m": 0.0, "outer_atoms_move_out_from_slab_middle_A": [{"Te": -0.06, "Ti": -0.18}, {"Ti": -0.02}], "moment_within_spheres_of_topmost_atoms_μB": [{"Ti": 1.6}, {"Ti": 0.76}], "their_moment_within_spheres_in_the_crystal_μB": [{"Ti": 1.08}, {"Ti": 0.05}]}, "structure": {"cell": {"a": 4.103, "b": 13.102, "c": 3.983}, "sites": [["Ti", "2a", 0, 0, 0], ["Ti", "4i", 0, 0.3268, 0], ["Ti", "4j", 0, 0.1728, 0.5], ["Te", "2c", 0.5, 0, 0.5]], "relaxed_in": "r²SCAN", "starting_structure": "a calculated one from the Alexandria database", "slab": {"atoms": 24, "thickness_A": 13.1, "surface_cell": {"a": 5.72, "b": 5.72, "gamma": 91.7}}}, "ground_state": {"method": "r²SCAN", "program": "dft", "energy_above_hull_meV_per_atom": 75, "magnetic_order": "antiferromagnetic"}, "run_times": {"this_property": ["The learned potential PET-OMat, first guess at the structure, which DFT may not use (12 atoms): 8 s on 4 vCPUs (AMD EPYC).", "The learned potential PET-OMat, screening and relaxations of candidate slabs, 3 runs (at most 96 atoms): from 43 s (1 face) to 2.6 min (13 faces) on 16 vCPUs, summing to 4.4 min.", "r²SCAN relaxation in a fixed cell, 4 runs (spin-polarised, cell with vacuum): from 2.1 min (24 atoms, 49 k-points, 5 steps) to 9.8 min (36 atoms, 30 k-points, 11 steps) on 16 vCPUs (AMD EPYC), summing to 24 min.", "r²SCAN single point, 7 runs (spin-polarised): from 71 s (12 atoms, 10×10×10 k-mesh) to 5.3 min (48 atoms, 56 k-points, cell with vacuum) on 16 vCPUs (AMD EPYC), summing to 19 min.", "Together these used 13 vCPU-hours.", "These runs were for 4 cuts of its faces together."]}}